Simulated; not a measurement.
{"formula": "Ba0.238Pb0.762TiO3", "space_group": "P4mm", "property": "random alloy", "of": {"alloy": "Ba1-xPbxTiO3", "x": 0.762}, "method": {"name": "r²SCAN on a special quasirandom cell of 105 atoms, at 0 K and without the entropy of mixing; the gap is HSE06's without spin–orbit coupling, self-consistent on one k-point, plus what a dense mesh adds in the end members, and with degenerate band edges averaged", "program": "The DFT code, and icet 4.0 for the arrangement", "known_error": "In our tests on 25 oxides of early transition metals to which it gave 2 to 4 eV, HSE06 missed the measured gap, mostly an edge of absorption, by 0.4 eV on average, and was usually too wide; in 15 alloys, mostly of tetrahedral semiconductors, its bowing was 0.2 eV off on average."}, "notes": ["In our tests two codes' mixing energies differed by up to 1.3 meV per atom, which here would be 0.04 eV in the interaction parameter.", "The distances are means over each shared site's 8 nearest atoms.", "The formation energy is relative to bcc Ba, fcc Pb, ω-Ti (lower in r²SCAN than its usual form) and O₂ molecules.", "Our list of phases has no other structure of this formula, so none was compared."], "caution": "Some of these results are doubtful; see the notes after them.", "values": {"band_gap_eV": 3.23, "band_gap_with_spin_orbit_eV": 3.22, "gap_type": "indirect", "valence_top_at": "X", "conduction_bottom_at": "Γ", "least_direct_gap_at_the_points_calculated_eV": 3.87, "gaps_to_the_conduction_edge_at_other_points_eV": {"Z": 3.24}, "bowing_at_this_x_eV": 1.03, "end_members_gaps_in_this_structure_eV": {"BaTiO3": 3.31, "PbTiO3": 3.06}, "mixing_energy_meV_per_atom": 3.0, "interaction_parameter_eV_per_shared_site": 0.083, "formation_energy_eV_per_atom": -2.746, "density_g_per_cm3": 7.26, "volume_Å3_per_atom": 13.11, "volume_above_vegards_law_percent": -0.6, "mean_nearest_neighbour_distances_Å": {"Ba–O": 2.77, "Pb–O": 2.65}}, "structure": {"cell": {"a": 3.886, "c": 4.341}, "sites": [[{"Ba": 0.238, "Pb": 0.762}, "1a", 0, 0, 0], ["Ti", "1b", 0.5, 0.5, 0.533], ["O", "1b", 0.5, 0.5, 0.1283], ["O", "2c", 0.5, 0, 0.619]], "relaxed_in": "r²SCAN", "starting_structure": "one between the relaxed BaTiO3 and PbTiO3, both begun in the structure of BaTiO3, which is a measured one from the Crystallography Open Database"}, "ground_state": {"method": "r²SCAN", "program": "dft", "energy_above_hull_meV_per_atom": 3}, "notes_on_the_results": {"notes": ["The bowing is of the gap from X to Γ, which is 4.54 eV in BaTiO3 and 3.07 in PbTiO3.", "By a learned potential, BaTiO3 would distort in this structure and gain 3 meV per atom. Its energy and volume leave that out, while the alloy's cell was free to distort, so the mixing energy may be too low, and the departure from Vegard's law may be the distortion's.", "The structure is the supercell's average, in BaTiO3's symmetry, and the atoms lie up to 0.27 Å from its sites. A learned potential took the relaxation's first steps, and DFT finished it."]}, "run_times": {"this_property": ["r²SCAN single point, 6 runs (5 atoms): from 4 s (588 k-points) to 11 s (200 k-points, spin-polarised) on 4 vCPUs (Intel Xeon), summing to 50 s.", "r²SCAN relaxation, 6 runs (5 atoms): from 7 s (5×5×5 k-mesh, 5 steps) to 52 s (128 k-points, 17 steps) on 4 vCPUs, summing to 1.9 min.", "r²SCAN relaxation (105 atoms, 2×2×2 k-mesh, 7 steps): 15 min on 16 vCPUs (Intel Xeon).", "r²SCAN single point with band energies, 8 runs (5 atoms): from 2 s (128 k-points, bands at 6 k-points) to 6 s (21 k-points, bands at 4 k-points) on 4 vCPUs, summing to 32 s.", "r²SCAN single point with band energies (105 atoms, 1 k-point, bands at 4 k-points): 1.9 min on 16 vCPUs (Intel Xeon).", "The learned potential PET-MAD, first guess at the structure, which DFT may not use (5 atoms): 8 s on 4 vCPUs (AMD EPYC).", "The learned potential PET-MAD, relaxations of the shaken end members, with the choice of their supercell (105 atoms): 1.8 min on 4 vCPUs (Intel Xeon).", "HSE06 single point with band energies, 4 runs (5 atoms, bands at 4 k-points): from 20 s (21 k-points) to 38 s (180 k-points) on 16 vCPUs, summing to 1.7 min.", "icet and the learned potential PET-MAD, search for a special quasirandom structure, and its relaxation to start DFT from (105 atoms): 37 s on 4 vCPUs (Intel Xeon).", "r²SCAN+SOC single point with band energies, 2 runs (5 atoms, 21 k-points, bands at 4 k-points): 18 to 19 s each on 4 vCPUs (Intel Xeon).", "HSE06 single point with unfolded bands (105 atoms, 1 k-point, bands at 3 k-points): 32 min on 16 vCPUs (Intel Xeon).", "Together these used 14 vCPU-hours.", "Its runs, timed or not, include those on its pure end members."]}}